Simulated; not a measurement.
{"formula": "InP", "space_group": "F-43m", "property": "the electronic and static permittivities, Born charges and optical vibrations at Γ", "method": {"name": "the dielectric response, starting from the crystal as relaxed in HSEsol", "program": "our DFT code", "run_in": "HSEsol", "as_run": ["Our DFT code calculated the response to a field and the vibrations at Γ by perturbation theory in HSEsol, for the relaxed crystal."], "by_quantity": ["birefringence: HSEsol, of the electrons alone, at long wavelengths; in size", "refractive index: HSEsol, of the electrons alone, at long wavelengths"], "in_general": "Perturbation theory gives the electronic permittivity and, except in most magnets, the Born charges. Where it can't take the ground state's functional, another stands in. Harmonic vibrations give the ions' part. Against measurements, r²SCAN's electronic permittivity was typically 5% off (HSE06's 2%), at worst 31% high or 66% low, and the top frequency 3%. Across 120 crystals, r²SCAN's static permittivity was typically 4% off below 20, and 21% above. Our DFT code gives the electrons' response and force constants. A repeat uses VASP. Our own scripts take slopes where runs give only forces or Berry phases, impose symmetry and sum rules, find the modes, and apply Gonze and Lee's formulas."}, "notes": ["Our DFT code calculated the response to a field and the vibrations at Γ by perturbation theory in HSEsol, for the relaxed crystal."], "structure": {"cell": {"a": 5.852}, "sites": [["In", "4a", 0, 0, 0], ["P", "4c", 0.25, 0.25, 0.25]], "relaxed_in": "HSEsol", "starting_structure": "a measured one from the Crystallography Open Database"}, "values": {"electronic_permittivity": 9.19, "static_permittivity": 11.9, "refractive_index": 3.032, "birefringence": 0, "lowest_optical_vibration_at_Γ_in_cm⁻¹": 308, "highest_vibration_at_Γ_without_the_longitudinal_shift_in_cm⁻¹": 308, "highest_vibration_at_Γ_with_the_longitudinal_shift_in_cm⁻¹": 351}, "notes_on_the_results": {"notes": ["Electronic permittivity ε∞, with the ions held: 9.19. Well below the gap and above the vibrations, the mean gives a refractive index of 3.032.", "Born charges in e, as means over directions: In +2.52, P −2.52.", "Static permittivity, with the ions free and the cell held: 11.9. The ions' part comes from the vibration at 308 cm⁻¹, whose kinetic energy is 79% P and 21% In.", "Optical vibrations at Γ, without the longitudinal shift, in cm⁻¹: 308* (×3). Those marked * are infrared-active. With the field that a long polar wave brings, the highest frequency in any direction is 351 cm⁻¹."]}, "run_times": {"this_calculation": ["Our DFT code, HSEsol DFPT Γ-point phonons with their ground state (2 atoms, 432 k-points): 44 s on 16 vCPUs (Intel Xeon).", "Our DFT code, HSEsol single point (2 atoms, 6×6×6 k-mesh): 5 s on 16 vCPUs (Intel Xeon).", "Our DFT code, HSEsol DFPT permittivity and Born charges with their ground state (2 atoms, 6×6×6 k-mesh, 8×8×8 non-uniform k-mesh for the field's response in a reduced basis, 3×3×3 k-mesh for the exact exchange in that response): 30 s on 16 vCPUs (Intel Xeon).", "Together these used 21 vCPU-minutes."]}}